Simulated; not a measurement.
{"series": "Exchange of X in GaX3 with HF, in the gas", "what_changes": "the ligand X", "about": "These values are gathered from the members' own records, and the series may have further members that aren't given here. A pair of members is compared in the methods that have both. The methods disagree on it if two put it in opposite orders, each by more than any stated margin, and it's otherwise too close to tell if one is within that margin. Signs are counted likewise. A percentage is null where the mean size is within the margin. Agreement between methods doesn't show that they're right.", "quantities": [{"quantity": "the reaction's enthalpy at 298 K, in kJ/mol", "methods_and_checks": ["Single points, in Gaussian bases, on PBE0-D3(BJ) structures, with shared vibrational and spin–orbit terms. CCSD(T) is in a triple-zeta basis, with MP2's correction to quadruple zeta. A member may never have been made. The check that follows covers only the members that are marked as within it. On 30 measured exchange enthalpies (nearly all the mean, per ligand, of replacing all of a centre's halides, methyls or hydrides with HF or water), ωB97M-V is off by a mean of 5 kJ/mol (11%), and passes the marks that were set beforehand."], "members": [{"member": "GaH3 (X = H)", "note": "It's within the check.", "ωB97M-V": -83.8, "PBE0-D3(BJ)": -79.1, "r²SCAN-D4": -93.3, "ωB97M(2)": -86.3, "CCSD(T)": -83.4}, {"member": "GaMe3 (X = Me)", "note": "It's within the check.", "ωB97M-V": -123.7, "PBE0-D3(BJ)": -119.4, "r²SCAN-D4": -131.9, "ωB97M(2)": -125.5, "CCSD(T)": -119.4}, {"member": "GaEt3 (X = Et)", "note": "It's within the check.", "ωB97M-V": -128.1, "PBE0-D3(BJ)": -123.8, "r²SCAN-D4": -136.7, "ωB97M(2)": -129.8, "CCSD(T)": -122.7}, {"member": "Ga(iPr)3 (X = iPr, isopropyl)", "note": "It's within the check.", "ωB97M-V": -133.8, "PBE0-D3(BJ)": -130.3, "r²SCAN-D4": -143.4, "ωB97M(2)": -135.3, "CCSD(T)": -127.5}, {"member": "Ga(tBu)3 (X = tBu, tert-butyl)", "note": "It's within the check.", "ωB97M-V": -145.8, "PBE0-D3(BJ)": -143.4, "r²SCAN-D4": -158.7, "ωB97M(2)": -147.6, "CCSD(T)": -138.8}, {"member": "GaBr3 (X = Br)", "note": "It's within the check.", "ωB97M-V": 39.8, "PBE0-D3(BJ)": 47.7, "r²SCAN-D4": 37.3, "ωB97M(2)": 41.6, "CCSD(T)": 44.6}, {"member": "GaI3 (X = I)", "note": "It's within the check.", "ωB97M-V": 42.5, "PBE0-D3(BJ)": 53.9, "r²SCAN-D4": 40.2, "ωB97M(2)": 46.4, "CCSD(T)": 50.1}, {"member": "Ga(NMe2)3 (X = NMe2, dimethylamido)", "ωB97M-V": -61.5, "PBE0-D3(BJ)": -59.5, "r²SCAN-D4": -65.4, "ωB97M(2)": -61.2, "CCSD(T)": -54.7}, {"member": "Ga(NEtMe)3 (X = NEtMe, ethylmethylamido)", "ωB97M-V": -66.5, "PBE0-D3(BJ)": -65.0, "r²SCAN-D4": -72.1, "ωB97M(2)": -66.5, "CCSD(T)": -59.9}, {"member": "Ga(NEt2)3 (X = NEt2, diethylamido)", "ωB97M-V": -62.1, "PBE0-D3(BJ)": -62.1, "r²SCAN-D4": -68.4, "ωB97M(2)": -63.6, "CCSD(T)": -57.4}, {"member": "Ga(OMe)3 (X = OMe, methoxo)", "ωB97M-V": -28.4, "PBE0-D3(BJ)": -27.8, "r²SCAN-D4": -30.2, "ωB97M(2)": -26.2, "CCSD(T)": -21.2}, {"member": "Ga(OEt)3 (X = OEt, ethoxo)", "ωB97M-V": -24.5, "PBE0-D3(BJ)": -23.8, "r²SCAN-D4": -26.5, "ωB97M(2)": -22.3, "CCSD(T)": -16.8}, {"member": "Ga(OtBu)3 (X = OtBu, tert-butoxo)", "ωB97M-V": -19.5, "PBE0-D3(BJ)": -20.3, "r²SCAN-D4": -23.4, "ωB97M(2)": -17.4, "CCSD(T)": -12.2}, {"member": "Ga(acac)3 (X = acac, acetylacetonato)", "ωB97M-V": 20.9, "PBE0-D3(BJ)": 12.0, "r²SCAN-D4": 17.0, "ωB97M(2)": 22.5}], "agreement": {"margin": 4.0, "all methods": {"on_each_member's_sign": {"agree": 14, "disagree": 0}, "on_each_pair's_order": {"agree": 85, "disagree": 0, "too_close_to_tell": 6}}, "PBE0-D3(BJ) against ωB97M-V": {"on_each_member's_sign": {"agree": 14, "disagree": 0}, "on_each_pair's_order": {"agree": 86, "disagree": 0, "too_close_to_tell": 5}, "mean_difference": 2.4, "mean_absolute_difference_as_percent_of_the_mean_size": 5.4, "mean_absolute_difference_in_changes_between_members_as_percent_of_their_mean_size": 6.6}, "r²SCAN-D4 against ωB97M-V": {"on_each_member's_sign": {"agree": 14, "disagree": 0}, "on_each_pair's_order": {"agree": 86, "disagree": 0, "too_close_to_tell": 5}, "mean_difference": -5.79, "mean_absolute_difference_as_percent_of_the_mean_size": 8.3, "mean_absolute_difference_in_changes_between_members_as_percent_of_their_mean_size": 5.3}, "ωB97M(2) against ωB97M-V": {"on_each_member's_sign": {"agree": 14, "disagree": 0}, "on_each_pair's_order": {"agree": 87, "disagree": 0, "too_close_to_tell": 4}, "mean_difference": 0.236, "mean_absolute_difference_as_percent_of_the_mean_size": 2.5, "mean_absolute_difference_in_changes_between_members_as_percent_of_their_mean_size": 3.2}, "CCSD(T) against ωB97M-V": {"on_each_member's_sign": {"agree": 13, "disagree": 0}, "on_each_pair's_order": {"agree": 73, "disagree": 0, "too_close_to_tell": 5}, "mean_difference": 5.85, "mean_absolute_difference_as_percent_of_the_mean_size": 7.9, "mean_absolute_difference_in_changes_between_members_as_percent_of_their_mean_size": 2.9}}}, {"quantity": "the saddle point's enthalpy over the separate reactants at 298 K, in kJ/mol", "methods_and_checks": ["Single points, in Gaussian bases, on PBE0-D3(BJ) structures, with shared vibrational and spin–orbit terms. CCSD(T) is in a triple-zeta basis, with MP2's correction to quadruple zeta. A member may never have been made. The check that follows covers only the members that are marked as within it. A check on 9 measured activation energies (of β-hydride elimination from alkyls of B, Al and Ga, and of the decay of SiH4, Si2H6 and GeH4) missed its marks, as only 5 gave a saddle in PBE0. With ωB97M-V added for such saddles, 9 of the same cases give one, and ωB97M-V is off by a mean of 10 kJ/mol (6.3%), and most on Si2H6, whose saddle lies under its products. Its changes between like molecules are 83% off, and too few are clear for a verdict. Any complex of the two reactants isn't calculated here. Where a Lewis acid meets a base such as NH3 or H2O, the barrier from their complex can be higher by 100 kJ/mol or more."], "members": [{"member": "GaH3 (X = H)", "ωB97M-V": 17.2, "PBE0-D3(BJ)": 9.5, "r²SCAN-D4": -5.5, "ωB97M(2)": 18.7, "CCSD(T)": 23.6}, {"member": "GaMe3 (X = Me)", "ωB97M-V": 13.3, "PBE0-D3(BJ)": 7.2, "r²SCAN-D4": -6.6, "ωB97M(2)": 17.1, "CCSD(T)": 21.8}, {"member": "GaEt3 (X = Et)", "ωB97M-V": 9.6, "PBE0-D3(BJ)": 4.4, "r²SCAN-D4": -9.0, "ωB97M(2)": 13.7, "CCSD(T)": 18.3}, {"member": "Ga(iPr)3 (X = iPr, isopropyl)", "ωB97M-V": 8.9, "PBE0-D3(BJ)": 3.8, "r²SCAN-D4": -10.0, "ωB97M(2)": 12.5, "CCSD(T)": 17.3}, {"member": "Ga(tBu)3 (X = tBu, tert-butyl)", "ωB97M-V": 7.3, "PBE0-D3(BJ)": 4.5, "r²SCAN-D4": -10.7, "ωB97M(2)": 11.8, "CCSD(T)": 17.2}, {"member": "GaBr3 (X = Br)", "note": "In enthalpy the saddle lies below the separate products, so parting those takes more than this barrier.", "ωB97M-V": 20.3, "PBE0-D3(BJ)": 19.4, "r²SCAN-D4": 4.8, "ωB97M(2)": 22.9, "CCSD(T)": 26.2}, {"member": "GaI3 (X = I)", "note": "In enthalpy the saddle lies below the separate products, so parting those takes more than this barrier.", "ωB97M-V": 34.5, "PBE0-D3(BJ)": 33.8, "r²SCAN-D4": 18.8, "ωB97M(2)": 38.1, "CCSD(T)": 41.7}, {"member": "Ga(NMe2)3 (X = NMe2, dimethylamido)", "note": "The saddle lies below the separate reactants, which first bind to each other.", "ωB97M-V": -44.2, "PBE0-D3(BJ)": -47.6, "r²SCAN-D4": -54.1, "ωB97M(2)": -42.0, "CCSD(T)": -39.1}, {"member": "Ga(NEtMe)3 (X = NEtMe, ethylmethylamido)", "note": "The saddle lies below the separate reactants, which first bind to each other.", "ωB97M-V": -47.3, "PBE0-D3(BJ)": -51.2, "r²SCAN-D4": -57.4, "ωB97M(2)": -45.1, "CCSD(T)": -42.3}, {"member": "Ga(NEt2)3 (X = NEt2, diethylamido)", "note": "The saddle lies below the separate reactants, which first bind to each other.", "ωB97M-V": -48.0, "PBE0-D3(BJ)": -51.4, "r²SCAN-D4": -57.6, "ωB97M(2)": -45.7}, {"member": "Ga(acac)3 (X = acac, acetylacetonato)", "ωB97M-V": 58.3, "PBE0-D3(BJ)": 58.4, "r²SCAN-D4": 54.1, "ωB97M(2)": 63.6}], "agreement": {"margin": 4.0, "all methods": {"on_each_member's_sign": {"agree": 6, "disagree": 5}, "on_each_pair's_order": {"agree": 43, "disagree": 0, "too_close_to_tell": 12}}, "PBE0-D3(BJ) against ωB97M-V": {"on_each_member's_sign": {"agree": 10, "disagree": 0, "too_close_to_tell": 1}, "on_each_pair's_order": {"agree": 44, "disagree": 0, "too_close_to_tell": 11}, "mean_difference": -3.55, "mean_absolute_difference_as_percent_of_the_mean_size": 12.7, "mean_absolute_difference_in_changes_between_members_as_percent_of_their_mean_size": 7.3}, "r²SCAN-D4 against ωB97M-V": {"on_each_member's_sign": {"agree": 6, "disagree": 5}, "on_each_pair's_order": {"agree": 44, "disagree": 0, "too_close_to_tell": 11}, "mean_difference": -14.8, "mean_absolute_difference_as_percent_of_the_mean_size": 52.8, "mean_absolute_difference_in_changes_between_members_as_percent_of_their_mean_size": 16.7}, "ωB97M(2) against ωB97M-V": {"on_each_member's_sign": {"agree": 11, "disagree": 0}, "on_each_pair's_order": {"agree": 46, "disagree": 0, "too_close_to_tell": 9}, "mean_difference": 3.25, "mean_absolute_difference_as_percent_of_the_mean_size": 11.6, "mean_absolute_difference_in_changes_between_members_as_percent_of_their_mean_size": 3.5}, "CCSD(T) against ωB97M-V": {"on_each_member's_sign": {"agree": 9, "disagree": 0}, "on_each_pair's_order": {"agree": 29, "disagree": 0, "too_close_to_tell": 7}, "mean_difference": 7.23, "mean_absolute_difference_as_percent_of_the_mean_size": 32.1, "mean_absolute_difference_in_changes_between_members_as_percent_of_their_mean_size": 6.9}}}]}